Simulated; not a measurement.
{"formula": "C18H20CuN2O4", "space_group": "P-1", "property": "relaxed structure and formation energy", "method": {"name": "r²SCAN+rVV10", "program": "dft", "known_error": "On molecular and organic crystals with hydrogen in our tests, none with a Hubbard U, it put 14 formation energies 0.1 eV per atom below their measured enthalpies, and made volumes 5% too small, on average. Its competing phases and elements may have used any of our builds. Put on one zero, their energies agreed within 0.13 meV per atom in nine of ten, but about one magnetic run in fifty ended in another state."}, "notes": ["The hull is built from a list of measured and predicted phases of these elements, in the same method. Most of those were relaxed by a learned potential and then loosely by DFT, which in a few left the potential's cell as it was.", "In our tests the cohesive energies of 22 transition metals missed by 0.4 eV per atom on average, and a compound carries its elements' errors in proportion.", "The formation energy leaves out zero-point energy, which matters with so much hydrogen.", "The cohesive energy is relative to free atoms, and not to free molecules.", "An organic compound can lie far above the hull and still keep, since its bonds change only over high barriers.", "The groups are judged by their atoms' distances, and leave out bonds to metals.", "A label such as H1 counts that element's sites, in the structure's order.", "The formation energy is relative to N₂ molecules, H₂ molecules, fcc Cu, graphite and O₂ molecules.", "Our list of phases has no other structure of this formula, so none was compared.", "r²SCAN binds monovalent Cu in oxides too weakly against divalent Cu and the metal, by about 0.1 eV for each Cu atom in our test against measurement. So it makes Cu₂O unstable against CuO and Cu, though the real one is stable.", "Without a U, the gap in r²SCAN+rVV10 of a compound with moments on an open d shell can be several times too narrow.", "r²SCAN+rVV10 can choose the wrong magnetic order, or give one to a crystal that really has none."], "caution": "Some of these results are doubtful; see the notes after them.", "values": {"formation_energy_eV_per_atom": -0.166, "energy_above_hull_meV_per_atom": 229, "cohesive_energy_eV_per_atom": 4.85, "band_gap_eV": 1.55, "gap_is_direct": false, "least_direct_gap_eV": 1.6, "density_g_per_cm3": 1.68, "volume_Å3_per_atom": 8.63, "magnetic_order": "ferromagnetic", "kind_of_order_is_decided_in_this_method": false, "net_moment_μB_per_formula_unit": 1.0, "covalent_groups_of_non_metals_per_formula_unit": {"C9H10NO2": 2}, "dimensions_of_bonding": 0, "is_polar": false, "nearest_neighbours_Å": {"H–O": 0.99, "H–C": 1.08, "N–C": 1.3, "C–O": 1.31, "C–C": 1.38, "Cu–O": 1.89}, "neighbours": {"N": "1 C at 1.30 Å, 1 O at 1.39 Å (C–N–O 115°) and 1 Cu at 1.95 Å", "H1, H2, H4, H5, H6, H7, H8, H9 and H10": "1 C at 1.08 to 1.10 Å", "H3": "1 O at 0.99 Å, facing 1 O at 1.64 Å (O–H···O 147°)", "Cu": "2 O at 1.89 Å and 2 N at 1.95 Å [CuO₂N₂ square]", "C1 and C8": "3 H at 1.08 to 1.10 Å and 1 C at 1.50 Å", "C2 and C9": "3 C at 1.39 to 1.50 Å", "C3": "1 O at 1.31 Å and 2 C at 1.41 and 1.43 Å", "C4, C5 and C7": "1 H at 1.08 to 1.09 Å and 2 C at 1.38 to 1.41 Å (C–C–C 121 to 123°)", "C6": "1 N at 1.30 Å and 2 C at 1.46 and 1.50 Å", "O1": "1 C at 1.31 Å and 1 Cu at 1.89 Å (C–O–Cu 129°)", "O2": "1 H at 0.99 Å and 1 N at 1.39 Å"}, "lowest_mixture_of_other_formulas": [{"formula": "C", "share_of_atoms": 0.367}, {"formula": "NH3·H2O", "space_group": "Pbca", "share_of_atoms": 0.311, "formation_energy_eV_per_atom": -0.675}, {"formula": "CH4", "space_group": "I-43m", "share_of_atoms": 0.167, "formation_energy_eV_per_atom": -0.258, "structure_is_from": "the Materials Project"}, {"formula": "H2O", "space_group": "R-3", "share_of_atoms": 0.133, "formation_energy_eV_per_atom": -1.067, "structure_is_from": "the Materials Project"}, {"formula": "Cu", "share_of_atoms": 0.022}], "energy_above_that_mixture_meV_per_atom": 229}, "measured": ["Measured at 100 K: a = 6.243 Å, b = 8.088 Å, c = 8.622 Å, α = 71.54°, β = 79.57° and γ = 85.99° (Carter et al., CrystEngComm, 2017; COD 7228221). The relaxed volume is 4.4% smaller. In the measured cell, the relaxed fractional coordinates put every atom but H within 0.05 Å of its measured place, and every H within 0.24 Å. A measured place of H is often rough, above all where it was found with X-rays, which hardly see H and put it too near the atom that it is bonded to.", "Measured: volume 9.03 Å³/atom (100 K, diffraction).", "Measured: volume 9.09 Å³/atom (150 K, diffraction)."], "structure": {"cell": {"a": 6.2, "b": 7.882, "c": 8.506, "alpha": 71.92, "beta": 79.29, "gamma": 86.71}, "sites": [["N", "2i", 0.216, 0.9023, 0.8538], ["H", "2i", 0.0157, 0.5367, 0.3408], ["H", "2i", 0.0694, 0.5661, 0.1232], ["H", "2i", 0.0383, 1.0128, 0.6987], ["H", "2i", 0.0851, 0.62, 0.7378], ["H", "2i", 0.2389, 0.3504, 0.0387], ["H", "2i", 0.2756, 0.176, 0.2649], ["H", "2i", 0.3159, 0.7962, 0.4442], ["H", "2i", 0.3326, 0.3658, 0.5265], ["H", "2i", 0.4427, 0.3575, 0.2474], ["H", "2i", 0.4892, 0.1424, 0.3832], ["Cu", "1a", 0, 0, 0], ["C", "2i", 0.0544, 0.4777, 0.763], ["C", "2i", 0.2614, 0.3708, 0.7819], ["C", "2i", 0.3364, 0.8168, 0.1857], ["C", "2i", 0.3372, 0.317, 0.9333], ["C", "2i", 0.3888, 0.3272, 0.646], ["C", "2i", 0.4035, 0.8257, 0.8783], ["C", "2i", 0.4151, 0.7628, 0.3385], ["C", "2i", 0.4423, 0.2142, 0.2635], ["C", "2i", 0.4643, 0.7761, 0.0443], ["O", "2i", 0.1492, 0.9037, 0.1822], ["O", "2i", 0.173, 0.9389, 0.6922]], "relaxed_in": "r²SCAN+rVV10", "before_relaxation": {"source": "a measured one from the Crystallography Open Database", "space_group": "P-1", "cell": {"a": 6.243, "b": 8.088, "c": 8.622, "alpha": 71.54, "beta": 79.57, "gamma": 85.99}, "sites": [["N", "2i", 0.2159, 0.9015, 0.8561], ["H", "2i", 0.0007, 0.5369, 0.3342], ["H", "2i", 0.0488, 0.5607, 0.1397], ["H", "2i", 0.0532, 0.9903, 0.6872], ["H", "2i", 0.0907, 0.601, 0.735], ["H", "2i", 0.2556, 0.3474, 0.0198], ["H", "2i", 0.2974, 0.1866, 0.2589], ["H", "2i", 0.3337, 0.7958, 0.4268], ["H", "2i", 0.3421, 0.3572, 0.543], ["H", "2i", 0.452, 0.3426, 0.2439], ["H", "2i", 0.491, 0.1511, 0.3647], ["Cu", "1a", 0, 0, 0], ["C", "2i", 0.0584, 0.4779, 0.7583], ["C", "2i", 0.2648, 0.3702, 0.7799], ["C", "2i", 0.3379, 0.8205, 0.1837], ["C", "2i", 0.3403, 0.3178, 0.9289], ["C", "2i", 0.3906, 0.3245, 0.647], ["C", "2i", 0.4019, 0.8247, 0.8809], ["C", "2i", 0.4162, 0.7675, 0.3344], ["C", "2i", 0.4464, 0.2176, 0.2589], ["C", "2i", 0.4635, 0.7774, 0.0456], ["O", "2i", 0.1512, 0.9093, 0.1784], ["O", "2i", 0.1717, 0.9351, 0.6957]]}}, "notes_on_the_results": {"notes": ["DFT reaches this structure both by itself and after a learned potential has taken the relaxation's first steps. No distortion of lower symmetry was looked for, except any that an order of spins or orbitals brings, so the crystal may be unstable against one.", "Another state ties with parallel spins, which are shown by convention.", "The lowest orders that were compared lie within 1 meV per magnetic atom of each other, so in this method the crystal would order only below about 10 K, if at all, unless other pairs of spins couple more strongly.", "The strongest bonds, judged by their lengths, form separate CuC₁₈O₄N₂H₂₀ groups, and the shortest contact between those is H–H at 2.19 Å. Between atoms other than H it is C–C at 3.17 Å.", "The magnetic order is undecided, since the lowest states are too close to rank with confidence.", "The gap depends on the order: in r²SCAN+rVV10 and on the same k-points, another state, with opposed spins and no net moment, has a gap that is 0.06 eV wider.", "The band gap is indirect, from the zone-boundary point k = (0, 0.5, 0.5) to the zone-boundary point k = (0.5, −0.5, 0). Both edges of the gap belong to the minority spin. The least direct gap within one spin lies at the zone-boundary point k = (0, 0.5, 0.5). Here k is in the reciprocal axes of the conventional cell."]}, "run_times": {"relaxation_and_ground_state": ["The learned potential PET-MAD, first guess at the structure, which DFT may not use (45 atoms): 33 s on 4 vCPUs (AMD EPYC).", "r²SCAN+rVV10 single point, 13 runs: from 6 s (45 atoms, 18 k-points, light settings) to 13 s (90 atoms, 9 k-points, spin-polarised, light settings) on 16 vCPUs (AMD EPYC), summing to 2.1 min.", "r²SCAN+rVV10 relaxation, 6 runs (spin-polarised): from 13 s (45 atoms, 30 k-points, 2 steps) to 45 s (90 atoms, 60 k-points, 2 steps) on 16 vCPUs (AMD EPYC), summing to 3.2 min.", "r²SCAN+rVV10 single point with band energies, 2 runs (45 atoms, 120 k-points, spin-polarised): 37 s (bands at 30 k-points) and 51 s (bands at 114 k-points) on 16 vCPUs (AMD EPYC).", "Together these used 1.8 vCPU-hours."]}}